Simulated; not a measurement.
{"formula": "Na3Li3Ti2F12", "space_group": "P-1", "property": "Bader charges", "method": {"name": "r²SCAN+U (U = 1.4 eV on Ti), with Bader's analysis of the density", "program": "our DFT code", "known_error": "In our tests on over 100 crystals, our DFT code's and VASP's mean charges of an element differed by 0.01 e in the median, and by about 0.3 e at most, in perchlorates, where our DFT code's match a calculation with all the electrons."}, "notes": ["A Bader charge is not an oxidation state: in a salt it's usually smaller, and in an alloy it also counts how the atoms share the space.", "Our own script averages the atoms' charges, and gives any maximum of the density on a bond between two like atoms of a non-metal or metalloid to those atoms.", "The remaining notes are on the crystal's structure and ground state.", "In our tests on five chlorides and bromides, the gap in r²SCAN with a U was up to 1.5 eV too narrow. We have tested no fluoride, whose gap may be several eV too narrow.", "r²SCAN+U can choose the wrong magnetic order, or give one to a crystal that really has none.", "A U can give moments to a compound with one d electron that really has none, as it does the metal SrVO₃, and VO₂, whose ions really pair.", "With a U, an order of the d orbitals can distort a crystal far more than it really does."], "caution": "The crystal's structure or ground state is in some doubt; see the notes after the results.", "structure": {"cell": {"a": 10.706, "b": 10.715, "c": 10.736, "alpha": 109.51, "beta": 109.24, "gamma": 109.44}, "sites": [["Na", "2i", 0.1228, 0.3724, 0.2454], ["Na", "2i", 0.1263, 0.7501, 0.3713], ["Na", "2i", 0.2477, 0.1233, 0.3736], ["Na", "2i", 0.2482, 0.6235, 0.8713], ["Na", "2i", 0.3746, 0.124, 0.7511], ["Na", "2i", 0.3758, 0.2526, 0.1257], ["Li", "2i", 0.1237, 0.8751, 0.7514], ["Li", "2i", 0.1258, 0.2505, 0.8747], ["Li", "2i", 0.2499, 0.3746, 0.6262], ["Li", "2i", 0.2506, 0.8742, 0.1252], ["Li", "2i", 0.3734, 0.6241, 0.2502], ["Li", "2i", 0.3762, 0.7527, 0.6264], ["Ti", "1a", 0, 0, 0], ["Ti", "1b", 0, 0, 0.5], ["Ti", "1c", 0, 0.5, 0], ["Ti", "1d", 0.5, 0, 0], ["Ti", "1e", 0.5, 0.5, 0], ["Ti", "1f", 0.5, 0, 0.5], ["Ti", "1g", 0, 0.5, 0.5], ["Ti", "1h", 0.5, 0.5, 0.5], ["F", "2i", 0.0223, 0.9005, 0.3205], ["F", "2i", 0.0265, 0.1194, 0.2031], ["F", "2i", 0.0818, 0.6788, 0.7029], ["F", "2i", 0.0867, 0.4088, 0.8856], ["F", "2i", 0.0929, 0.4145, 0.6168], ["F", "2i", 0.0975, 0.6769, 0.979], ["F", "2i", 0.1153, 0.9211, 0.5974], ["F", "2i", 0.1199, 0.2029, 0.0227], ["F", "2i", 0.1771, 0.5985, 0.4816], ["F", "2i", 0.1782, 0.5834, 0.2032], ["F", "2i", 0.1954, 0.0185, 0.1147], ["F", "2i", 0.2033, 0.1778, 0.5811], ["F", "2i", 0.2991, 0.9196, 0.3208], ["F", "2i", 0.3024, 0.3862, 0.4797], ["F", "2i", 0.3196, 0.0224, 0.9034], ["F", "2i", 0.3231, 0.2999, 0.9164], ["F", "2i", 0.3788, 0.9054, 0.5829], ["F", "2i", 0.3798, 0.4776, 0.3006], ["F", "2i", 0.4023, 0.8784, 0.0789], ["F", "2i", 0.4031, 0.5241, 0.8211], ["F", "2i", 0.4181, 0.8025, 0.8237], ["F", "2i", 0.4222, 0.6194, 0.0997], ["F", "2i", 0.476, 0.296, 0.3796], ["F", "2i", 0.4816, 0.1765, 0.5972]], "relaxed_in": "r²SCAN+U (U = 1.4 eV on Ti)", "starting_structure": "a calculated one from the Materials Project"}, "values": {"mean_charges_e": {"Na": 0.91, "Li": 0.91, "Ti": 2.2, "F": -0.82}, "mean_basin_volumes_Å3": {"Na": 8.2, "Li": 2.9, "Ti": 8.0, "F": 15.7}}, "ground_state": {"method": "r²SCAN+U", "program": "our DFT code", "energy_above_hull_meV_per_atom": 0, "magnetic_order": "ferromagnetic", "kind_of_order_is_decided_in_this_method": false}, "notes_on_the_results": {"notes": ["The remaining notes are on the crystal's structure and ground state.", "The crystal's structure is within 0.1 Å of space group Ia-3d.", "The crystal's relaxation began in space group Ia-3d with 80 atoms in the primitive cell, and didn't keep that symmetry.", "The magnetic order is undecided, since the lowest states are too close to rank with confidence."]}, "run_times": {"this_property": ["Our DFT code, r²SCAN+U single point with Bader charges (80 atoms, 4×4×4 k-mesh, spin-polarised): 6.2 min on 32 vCPUs (Intel Xeon)."]}}